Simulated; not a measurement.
{"formula": "Zr5Co4Pt", "space_group": "P4/mmm", "property": "orbital make-up of the electronic states", "method": {"name": "r²SCAN, with Löwdin's projections of the states", "program": "our DFT code", "known_error": "In our tests on 61 crystals, our DFT code and VASP agreed within 0.05 eV on a centre and 1 point on a share nine times in ten, but another choice of orbitals often changes a share by 10 to 60% of itself, and typically moves a centre by 0.1 eV, or by 0.3 for an early metal's d and 0.7 for a metal's p."}, "notes": ["Our DFT code projects the states on free atoms' orbitals, made orthogonal by Löwdin's method, and our own script averages over energy, so counts and shares are approximate.", "A shell's centre is the mean energy of the middle 80% of its filled states, over all its element's atoms, and its marks are the means around their 10% and 90% points. Its count includes its share of the bonds, so a formally empty shell has one too.", "Energies are from the Fermi level, and states are counted down to −12 eV, or −17 for Zr 4d. A shell may have gaps between its marks, so its centre is a mean and needn't be a level. Weight in a distant band can pull a mark far out, and the centre too.", "Densities of states are of both spins, and are converged to about 5%, except beside narrow peaks and in dips. Those at the Fermi level are averaged over about 0.1 eV, so beside a steep edge they take in its tail.", "The rest of the states lies in shells that aren't named, such as most elements' outer s, or in no orbital, as between the atoms. Most metals' empty p shells aren't projected on, so their neighbours' counts and shares take in part of that weight.", "These states are calculated without spin–orbit coupling, which would split Pt 5d.", "The remaining notes are on the crystal's structure and ground state.", "r²SCAN puts the magnetic metals Cr, Fe and Co too low in energy beside many of their compounds, so one that has been made can seem unstable, most of all where that element is among its competing phases.", "r²SCAN can give a metal moments that are too large, or that the real one lacks, and can choose the wrong order."], "caution": "The crystal's structure or ground state is in some doubt; see the notes after the results.", "structure": {"cell": {"a": 3.239, "c": 16.203}, "sites": [["Zr", "1a", 0, 0, 0], ["Zr", "2g", 0, 0, 0.1963], ["Zr", "2g", 0, 0, 0.3931], ["Co", "2h", 0.5, 0.5, 0.0981], ["Co", "2h", 0.5, 0.5, 0.295], ["Pt", "1d", 0.5, 0.5, 0.5]], "relaxed_in": "r²SCAN", "starting_structure": "a guess, made by putting other elements into a known structure and scaling its cell"}, "values": {"filled_shells": {"Zr 4d": {"electrons_per_atom": 3.1, "centre_eV": -2.49, "lower_mark_eV": -4.7, "upper_mark_eV": -0.5}, "Co 3d": {"electrons_per_atom": 7.7, "centre_eV": -2.51, "lower_mark_eV": -3.8, "upper_mark_eV": -1.4}, "Pt 5d": {"electrons_per_atom": 8.9, "centre_eV": -4.22, "lower_mark_eV": -5.3, "upper_mark_eV": -2.3}}, "states_at_the_fermi_level_per_eV_per_atom": 0.75, "mean_states_per_eV_per_atom_in_ranges_from_the_fermi_level": {"−1.5 to 0 eV": 0.73, "−0.3 to 0 eV": 0.55, "0 to 0.3 eV": 0.8, "0 to 1.5 eV": 1.04}, "shares_at_the_fermi_level_percent": {"Zr 4d": 63, "Co 3d": 14, "Pt 5d": 6, "the rest": 17}, "states_at_the_fermi_level_per_eV_per_atom_of_its_element": {"Zr 4d": 0.95, "Co 3d": 0.27, "Pt 5d": 0.42}}, "ground_state": {"method": "r²SCAN", "program": "our DFT code", "energy_above_hull_meV_per_atom": 45, "magnetic_order": "antiferromagnetic", "kind_of_order_is_decided_in_this_method": false}, "notes_on_the_results": {"notes": ["Within 1.5 eV of the Fermi level the density of states, per eV and atom and averaged over about 0.1 eV, is highest (1.94) at +1.30 eV. Within 1.5 eV of the Fermi level it is lowest (0.46) at −0.85 eV.", "The remaining notes are on the crystal's structure and ground state.", "The magnetic order is undecided, since the lowest states are too close to rank with confidence."]}, "run_times": {"this_property": ["Our DFT code, r²SCAN single point with density of states (20 atoms, 363 k-points, 1,200-point k-mesh for the density of states, spin-polarised): 2.3 min on 16 vCPUs (Intel Xeon)."]}}